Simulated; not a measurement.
{"formula": "LaYCu10", "space_group": "Pmmm", "property": "electric field gradients and quadrupole couplings", "method": {"name": "r²SCAN", "program": "dft", "known_error": "In our tests on 74 crystals, 83 quadrupole couplings of various elements lay typically 10% from the measured ones, and within 25% four times in five, though small ones can be far off."}, "notes": ["The gradients are for atoms at rest. Vzz is the tensor's principal value of largest size. A coupling is the size of eQVzz/h, for the isotope's tabulated quadrupole moment Q (Stone, IAEA, INDC(NDS)-0833, 2021). A site's number counts its element's sites in the structure's order."], "caution": "Some of these results are doubtful; see the notes after them.", "values": {"sites": {"La": {"Vzz_1e21_V_per_m2": 10.9, "asymmetry": 0.13, "isotope": "139La", "quadrupole_coupling_size_MHz": 54.5, "highest_NQR_line_MHz": 11.7}, "Y": {"Vzz_1e21_V_per_m2": 5.91, "asymmetry": 0.18}, "Cu1": {"Vzz_1e21_V_per_m2": 3.92, "asymmetry": 0.48, "Vzz_axis": "along b", "isotope": "63Cu", "quadrupole_coupling_size_MHz": 20.8, "highest_NQR_line_MHz": 10.8}, "Cu2": {"Vzz_1e21_V_per_m2": 6.41, "asymmetry": 0.39, "Vzz_axis": "along b", "isotope": "63Cu", "quadrupole_coupling_size_MHz": 34.1, "highest_NQR_line_MHz": 17.5}, "Cu3": {"Vzz_1e21_V_per_m2": -3.44, "asymmetry": 0.4, "Vzz_axis": "along a", "isotope": "63Cu", "quadrupole_coupling_size_MHz": 18.3, "highest_NQR_line_MHz": 9.39}, "Cu4": {"Vzz_1e21_V_per_m2": -3.54, "asymmetry": 0.35, "Vzz_axis": "along a", "isotope": "63Cu", "quadrupole_coupling_size_MHz": 18.8, "highest_NQR_line_MHz": 9.6}, "Cu5": {"Vzz_1e21_V_per_m2": 5.1, "asymmetry": 0.41, "Vzz_axis": "at 60° to its shortest bond (to Cu)", "isotope": "63Cu", "quadrupole_coupling_size_MHz": 27.1, "highest_NQR_line_MHz": 13.9}}}, "structure": {"cell": {"a": 4.055, "b": 5.069, "c": 8.775}, "sites": [["La", "1a", 0, 0, 0], ["Y", "1g", 0, 0.5, 0.5], ["Cu", "1d", 0.5, 0, 0.5], ["Cu", "1f", 0.5, 0.5, 0], ["Cu", "2q", 0, 0, 0.3385], ["Cu", "2r", 0, 0.5, 0.1725], ["Cu", "4v", 0.5, 0.254, 0.2568]], "relaxed_in": "r²SCAN", "starting_structure": "a calculated one from the Alexandria database"}, "ground_state": {"method": "r²SCAN", "program": "dft", "energy_above_hull_meV_per_atom": 0, "magnetic_order": "none"}, "notes_on_the_results": {"notes": ["By Löwdin's projections, Cu1's d orbitals hold 9.76 electrons, and dxy + dx²−y² − (dxz + dyz)/2 − dz² is −0.01, with z along the axis of Vzz; Cu2's d orbitals hold 9.76 electrons, and dxy + dx²−y² − (dxz + dyz)/2 − dz² is 0.00, with z along the axis of Vzz; Cu5's d orbitals hold 9.76 electrons, and dxy + dx²−y² − (dxz + dyz)/2 − dz² is 0.00, with z along the axis of Vzz. These counts move charge from anions to cations, so they compare only between sites with like neighbours, and to about 0.03 electron. A positive imbalance makes Vzz more positive, but uneven p orbitals, which aren't counted, often outweigh it.", "At La and Y, a coarser mesh of k-points may change the gradient by up to a quarter, or by 0.04 × 10²¹ V/m² where it is small."]}, "run_times": {"this_property": ["r²SCAN single point with electric field gradients (12 atoms, 990 k-points): 26 s on 16 vCPUs (AMD EPYC).", "r²SCAN single point with electric field gradients (12 atoms, 480 k-points): 62 s on 4 vCPUs (AMD EPYC).", "r²SCAN single point (12 atoms, 480 k-points): 71 s on 4 vCPUs (AMD EPYC).", "Together these used 16 vCPU-minutes."]}}